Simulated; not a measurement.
{"formula": "MnCoGe", "space_group": "P3m1", "property": "surface energy and work function", "of": {"face": "(0 0 0 1)", "terminations": ["Ge, with Co at 0.22 Å, Mn at 1.40 Å and Ge at 2.68 Å beneath it as cut", "Mn, with Co at 1.18 Å beneath it as cut"]}, "method": {"name": "r²SCAN on a slab", "program": "dft", "known_error": "In our r²SCAN tests on four faces of Fe and Ni, work functions were 0.25 to 1.0 eV too low, and Fe's mean surface energy matched measurement; other magnets' are untested."}, "notes": ["Those differ slightly, which adds to the error of any difference between the runs, and can by itself fail a check.", "The slab was started in the crystal's magnetic order, and no other was tried at the face.", "The surface stress is rough: in our test on one face of a metal, it went from 0.8 to 1.9 N/m with the mesh and the thickness.", "The moments are sizes, for each element's outermost atoms, however deep those lie. Each is within a sphere whose radius is about 0.4 of its atom's shortest bond, so a change in that bond at the face changes the value by that alone.", "The cut breaks 21.1 Mn–Co (2.80 Å), 21.1 Mn–Ge (2.69 Å), 14.1 Co–Ge (2.50 to 2.95 Å) and 7.0 Mn–Mn (2.72 Å) bonds per nm², for the two new faces together.", "The slab's two sides differ, so its energy and stress are their means, and any pair of numbers is in the order of the terminations.", "The slab is bare and stoichiometric. A learned potential (PET-OMat) chose its cut and starting positions, from which r²SCAN relaxed it, with its middle held. A reconstruction may have been missed, and no other thickness was tried.", "The remaining notes are on the crystal's structure and ground state.", "r²SCAN puts the magnetic metals Cr, Fe and Co too low in energy beside many of their compounds, so one that has been made can seem unstable, most of all where that element is among its competing phases.", "r²SCAN can give a metal moments that are too large, or that the real one lacks, and can choose the wrong order.", "r²SCAN's large moments on Mn made several metals' volumes over 5% too large in our tests."], "caution": "The crystal's structure or ground state is in some doubt; see the notes after the results.", "values": {"mean_surface_energy_J_per_m2": 1.42, "work_function_eV": [4.64, 3.58], "mean_tensile_surface_stress_averaged_over_directions_N_per_m": 1.3, "outer_atoms_move_out_from_slab_middle_A": [{"Ge": -0.09}, {"Mn": -0.07}], "moment_within_spheres_of_topmost_atoms_μB": [{"Co": 1.06, "Mn": 3.42}, {"Co": 0.8, "Mn": 4.02}], "their_moment_within_spheres_in_the_crystal_μB": [{"Co": 0.91, "Mn": 3.54}, {"Co": 1.03, "Mn": 3.54}]}, "structure": {"cell": {"a": 4.05, "c": 5.414}, "sites": [["Mn", "1a", 0, 0, 0], ["Mn", "1a", 0, 0, 0.4982], ["Co", "1b", "1/3", "2/3", 0.218], ["Co", "1c", "2/3", "1/3", 0.7158], ["Ge", "1b", "1/3", "2/3", 0.7558], ["Ge", "1c", "2/3", "1/3", 0.2599]], "relaxed_in": "r²SCAN", "starting_structure": "a calculated one from the Materials Project", "slab": {"atoms": 12, "thickness_A": 10.8, "surface_cell": {"a": 4.05, "b": 4.05, "gamma": 120.0}}}, "ground_state": {"method": "r²SCAN", "program": "dft", "energy_above_hull_meV_per_atom": 66, "magnetic_order": "antiferromagnetic", "kind_of_order_is_decided_in_this_method": false}, "notes_on_the_results": {"notes": ["Another cut of this face gives 1.32 J/m², as the mean of its two sides.", "The remaining notes are on the crystal's structure and ground state.", "The crystal's structure is within 0.1 Å of space group P6_3mc.", "The crystal's relaxation began in space group P6_3/mmc with 6 atoms in the primitive cell, and didn't keep that symmetry.", "The crystal lies 66 meV per atom above another structure of this formula, one built by analogy with a form of MnRhGe, in space group Ima2.", "Another structure of this formula, one from the Materials Project in space group Pnma, lies 45 meV per atom below the crystal.", "The magnetic order is undecided, since the lowest states are too close to rank with confidence.", "Against the structure on which the magnetic orders were first compared, the lowest one's relaxation strains the crystal by up to 1.4% and shifts atoms by up to 0.14 Å."]}, "run_times": {"this_property": ["The learned potential PET-OMat, first guess at the structure, which DFT may not use (12 atoms): 9 s on 4 vCPUs (AMD EPYC).", "The learned potential PET-OMat, screening and relaxations of candidate slabs, 3 runs (at most 96 atoms): from 30 s (1 face) to 5.7 min (12 faces) on 16 vCPUs (AMD EPYC), summing to 8.1 min.", "r²SCAN relaxation in a fixed cell, 3 runs (spin-polarised, cell with vacuum): from 23 s (12 atoms, 81 k-points, 5 steps) to 4.9 min (60 atoms, 27 k-points, 7 steps) on 16 vCPUs (AMD EPYC), summing to 5.8 min.", "r²SCAN single point, 5 runs (spin-polarised): from 21 s (12 atoms, 196 k-points, cell with vacuum) to 3.3 min (36 atoms, 70 k-points, cell with vacuum) on 16 vCPUs (AMD EPYC), summing to 7.8 min.", "r²SCAN single point (60 atoms, 56 k-points, spin-polarised, cell with vacuum): 4.9 min on 32 vCPUs (AMD EPYC).", "r²SCAN relaxation in a fixed cell (36 atoms, 36 k-points, spin-polarised, cell with vacuum, 6 steps): 42 min on 16 vCPUs (AMD EPYC).", "r²SCAN single point (12 atoms, 1,736 k-points, spin-polarised): 8.5 min on 16 vCPUs (AMD EPYC).", "Together these used 22 vCPU-hours.", "These runs were for 4 cuts of its faces together."]}}